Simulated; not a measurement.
{"formula": "ScZn2In", "space_group": "Amm2", "property": "optical response and colour of a metal", "method": {"name": "r²SCAN", "program": "dft", "known_error": "In our tests on 21 metals, its reflectance near 633 nm missed the measured one by 4 percentage points in the median, but by 19 to 28 in copper, TiN and AuAl₂, and in an earlier test by 38 in VN."}, "notes": ["The spectrum is that of independent particles, without local fields or spin–orbit coupling. The free electrons' damping isn't calculated, but taken as 0.1 eV. The transitions between bands are smeared by 0.1 eV, and their lifetimes, which would smooth peaks and dips, are left out.", "A reflectance is a flat surface's at normal incidence, and the colour is that of its mirror reflection in daylight. They and ε are means over polarisations. The film is free-standing and has that mean ε, and the sunlight is AM1.5G. The sphere is far smaller than the wavelength, and a value for a range is a mean over photon energy.", "The lowest plasmon is taken as the first energy at which ε₁ rises through zero with an ε₂ under 2, or under 5 if that zero is sharp. The strongest peak of energy loss can lie far higher. Over 8 eV ε₁ often grazes zero, so the plasmon can be many eV wide, and another zero could have counted. Its energy hasn't been tested against measurement."], "caution": "The crystal's structure or ground state is in some doubt; see the notes after the results.", "structure": {"cell": {"a": 4.475, "b": 6.513, "c": 10.091}, "sites": [["Sc", "2a", 0, 0, 0], ["Sc", "2b", 0.5, 0, 0.2893], ["Zn", "2a", 0, 0, 0.4538], ["Zn", "2b", 0.5, 0, 0.8169], ["Zn", "4d", 0, 0.2132, 0.7458], ["In", "4e", 0.5, 0.2229, 0.557]], "relaxed_in": "r²SCAN", "starting_structure": "a calculated one from the Open Quantum Materials Database"}, "values": {"unscreened_plasma_energy_of_free_electrons_eV": 4.63, "least_unscreened_plasma_energy_over_polarisations_eV": 3.96, "polarisation_of_plasmon_and_onset": "along c", "lowest_plasmon_eV": 13.01, "interband_onset_eV": null, "reflectance_percent": {"450 nm": 54, "550 nm": 58, "633 nm": 60, "650 nm": 60}, "permittivity_at_633_nm": {"ε1": -3.4, "ε2": 22}, "interband_ε2": {"0.5 eV": 42, "0.75 eV": 37, "1 eV": 40, "1.25 eV": 36, "1.5 eV": 29, "2 eV": 21, "3 eV": 14, "5 eV": 9.8}, "plasmonic_quality_−ε1/ε2_at_633_nm": 0.16, "colour_CIELAB": {"L*": 81, "a*": 1, "b*": 4, "C*": 4}, "sunlight_absorbed_by_an_opaque_piece_percent": 39, "daylight_through_a_10_nm_film_percent": 23, "width_of_hyperbolic_range_eV": 0.0, "absorption_of_a_small_sphere_in_water_um2_per_um3": {"400 to 700 nm": 15, "700 to 1350 nm": 4.5}, "mean_interband_ε2_from_800_to_2500_nm": 37}, "ground_state": {"method": "r²SCAN", "program": "dft", "energy_above_hull_meV_per_atom": 77, "magnetic_order": "none"}, "notes_on_the_results": {"notes": ["The free electrons' plasma energy is 4.63 eV (4.6 along a, 4.0 along b and 5.3 along c). The plasmon is given for light polarised along c, where the crystal conducts best. That polarisation's ε₁ first rises through zero at 0.84 eV, but with an ε₂ of 47 that is too damped to count as a plasmon. The lowest zero that is sharp, or has little loss, is the plasmon at 13.01 eV.", "For light polarised along c, the ε₂ of the transitions between bands is already over 1 at 0.3 eV, the lowest energy that is looked at, so no onset is given. A clear window, in which it stays under 1 just above the plasmon, is looked for only where the plasmon lies under 5 eV.", "At 633 nm, by axis, ε is 8.3 + 22i along a, −5.8 + 23i along b and −13 + 20i along c. Depending on the polarisation, it reflects 51% along a, 61% along b and 68% along c, a contrast of 17 points.", "The absorption of a small sphere of it in water has no strong, clear peak between 0.5 and 5 eV, but rises to 49 μm² per μm³ by 5 eV. The sphere's plasmon needs ε₁ near −3.5 and a small ε₂.", "From 1.21 eV to 2.61 eV, ε₁ is negative for one polarisation and positive for another, and that is the widest of several such stretches. But to count as hyperbolic it has to be larger in size than ε₂ in both, and no such range is 0.05 eV wide. Within that stretch it comes nearest at 1.88 eV, where ε is 8.4 + 21i along a, −5.9 + 24i along b and −13 + 23i along c.", "The remaining notes are on the crystal's structure and ground state.", "The crystal's relaxation moved far from the starting structure."]}, "run_times": {"this_property": ["r²SCAN single point with independent-particle optics (8 atoms, 420 k-points, 210-point k-mesh for the optics, 104 bands, k·p interpolation between the k-points): 87 s on 4 vCPUs (Intel Xeon)."]}}